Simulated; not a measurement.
{"series": "Capture at the (0/-1) level of v_O in Hf₀.₅Zr₀.₅O₂ in hafnia's polar orthorhombic form, with Hf and Zr in alternate (001) planes, alone and with a neighbouring defect", "what_changes": "the neighbour", "about": "These values are gathered from the members' own records, and the series may have further members that aren't given here. A pair of members is compared in the methods that have both. The methods disagree on it if two put it in opposite orders, each by more than any stated margin, and it's otherwise too close to tell if one is within that margin. Signs are counted likewise. A percentage is null where the mean size is within the margin. Agreement between methods doesn't show that they're right.", "quantities": [{"quantity": "the level above the valence band, in eV", "methods_and_checks": ["DFT, in supercells of 120 to 224 sites, with the screened hybrid HSE06, r²SCAN with 1/ε∞ of exact exchange (DD-r²SCAN), the middle-range hybrid HISS and plain r²SCAN. Each has its own band edges and its own curves, along the line between the two charges' minima. A small v is a vacancy. HSE06's levels passed their lab check, missing 55 measured ones, mostly in Si, Ge and GaN, by 0.13 eV on average (10% of the gap), while HISS's and r²SCAN's failed it. HSE06's differences within a host missed by 0.14 eV, nearly their own mean size, its only three in oxides were about 0.4 eV too shallow, and no gate oxide or silicon nitride was checked."], "members": [{"member": "v_O", "note": "Its own record has further notes.", "HSE06": 5.08, "DD-r²SCAN": 5.47, "HISS": 5.81, "r²SCAN": 4.23}, {"member": "v_Hf–v_O", "note": "It lies on site 2 of O's 4 kinds (2 Hf and 1 Zr at a mean 2.11 Å in the crystal). -1 is never the stable charge. Its own record has further notes.", "HSE06": 1.68, "DD-r²SCAN": 1.82, "HISS": 2.22, "r²SCAN": 0.63}, {"member": "v_O–v_O", "note": "Its own record has further notes.", "HSE06": 4.96, "DD-r²SCAN": 5.33, "HISS": 5.66, "r²SCAN": 4.1}, {"member": "v_O–v_Zr", "note": "It lies on site 1 of O's 4 kinds (1 Hf and 2 Zr at a mean 2.11 Å in the crystal). -1 is never the stable charge. Its own record has further notes.", "HSE06": 1.68, "DD-r²SCAN": 1.82, "HISS": 2.21, "r²SCAN": 0.65}, {"member": "v_O–H_i", "note": "Its own record has further notes.", "HSE06": 4.77, "DD-r²SCAN": 5.18, "HISS": 5.46, "r²SCAN": 3.99}, {"member": "C_O–v_O", "note": "Its own record has further notes.", "HSE06": 4.39, "DD-r²SCAN": 4.71, "HISS": 5.03, "r²SCAN": 3.54}, {"member": "F_O–v_O", "HSE06": 5.09, "DD-r²SCAN": 5.53, "HISS": 5.83, "r²SCAN": 4.28}, {"member": "Mg_Hf–v_O", "note": "It lies on site 2 of O's 4 kinds (2 Hf and 1 Zr at a mean 2.11 Å in the crystal).", "HSE06": 4.44, "DD-r²SCAN": 4.78, "HISS": 5.1, "r²SCAN": 3.61}, {"member": "Al_Hf–v_O", "HSE06": 4.32, "DD-r²SCAN": 4.74, "HISS": 4.99, "r²SCAN": 3.55}, {"member": "Al_Zr–v_O", "HSE06": 4.36, "DD-r²SCAN": 4.8, "HISS": 5.04, "r²SCAN": 3.61}, {"member": "Ga_Hf–v_O", "note": "It lies on site 2 of O's 4 kinds (2 Hf and 1 Zr at a mean 2.11 Å in the crystal). 0 is never the stable charge. Its own record has further notes.", "HSE06": 3.34, "DD-r²SCAN": 3.79, "HISS": 4.0, "r²SCAN": 2.56}, {"member": "Sr_Hf–v_O", "note": "It lies on site 2 of O's 4 kinds (2 Hf and 1 Zr at a mean 2.11 Å in the crystal).", "HSE06": 4.24, "DD-r²SCAN": 4.57, "HISS": 4.88, "r²SCAN": 3.42}, {"member": "Y_Zr–v_O", "note": "It lies on site 1 of O's 4 kinds (1 Hf and 2 Zr at a mean 2.11 Å in the crystal). Its own record has further notes.", "HSE06": 4.44, "DD-r²SCAN": 4.87, "HISS": 5.12, "r²SCAN": 3.67}, {"member": "La_Hf–v_O", "note": "It lies on site 2 of O's 4 kinds (2 Hf and 1 Zr at a mean 2.11 Å in the crystal).", "HSE06": 4.53, "DD-r²SCAN": 4.98, "HISS": 5.21, "r²SCAN": 3.78}, {"member": "La_Zr–v_O", "note": "It lies on site 1 of O's 4 kinds (1 Hf and 2 Zr at a mean 2.11 Å in the crystal).", "HSE06": 4.56, "DD-r²SCAN": 5.0, "HISS": 5.23, "r²SCAN": 3.8}], "agreement": {"margin": 0.03, "all methods": {"on_each_member's_sign": {"agree": 15, "disagree": 0}, "on_each_pair's_order": {"agree": 98, "disagree": 0, "too_close_to_tell": 7}}, "DD-r²SCAN against HSE06": {"on_each_member's_sign": {"agree": 15, "disagree": 0}, "on_each_pair's_order": {"agree": 98, "disagree": 0, "too_close_to_tell": 7}, "mean_difference": 0.367, "mean_absolute_difference_as_percent_of_the_mean_size": 8.9, "mean_absolute_difference_in_changes_between_members_as_percent_of_their_mean_size": 9.9}, "HISS against HSE06": {"on_each_member's_sign": {"agree": 15, "disagree": 0}, "on_each_pair's_order": {"agree": 100, "disagree": 0, "too_close_to_tell": 5}, "mean_difference": 0.661, "mean_absolute_difference_as_percent_of_the_mean_size": 16.0, "mean_absolute_difference_in_changes_between_members_as_percent_of_their_mean_size": 5.8}, "r²SCAN against HSE06": {"on_each_member's_sign": {"agree": 15, "disagree": 0}, "on_each_pair's_order": {"agree": 98, "disagree": 0, "too_close_to_tell": 7}, "mean_difference": -0.831, "mean_absolute_difference_as_percent_of_the_mean_size": 20.1, "mean_absolute_difference_in_changes_between_members_as_percent_of_their_mean_size": 9.0}}}, {"quantity": "the mean of the two charges' relaxation energies, in eV", "methods_and_checks": ["DFT, in supercells of 120 to 224 sites, with the screened hybrid HSE06, r²SCAN with 1/ε∞ of exact exchange (DD-r²SCAN), the middle-range hybrid HISS and plain r²SCAN. Each has its own band edges and its own curves, along the line between the two charges' minima. A small v is a vacancy. These missed their lab check: 20 in HSE06, mostly in GaN, were too large by 0.17 eV on average (53% of their mean), as an offset and not a factor, though changes within a host were good to 28%."], "members": [{"member": "v_O", "note": "Its own record has further notes. HSE06's and r²SCAN's rest on an extended curve.", "HSE06": 0.79, "DD-r²SCAN": 0.83, "HISS": 0.87, "r²SCAN": 0.72}, {"member": "v_Hf–v_O", "note": "It lies on site 2 of O's 4 kinds (2 Hf and 1 Zr at a mean 2.11 Å in the crystal). -1 is never the stable charge. Its own record has further notes. r²SCAN's rests on an extended curve.", "HSE06": 3.17, "DD-r²SCAN": 3.32, "HISS": 3.82, "r²SCAN": 2.54}, {"member": "v_O–v_O", "note": "Its own record has further notes. r²SCAN's rests on an extended curve.", "HSE06": 0.69, "DD-r²SCAN": 0.72, "HISS": 0.75, "r²SCAN": 0.63}, {"member": "v_O–v_Zr", "note": "It lies on site 1 of O's 4 kinds (1 Hf and 2 Zr at a mean 2.11 Å in the crystal). -1 is never the stable charge. Its own record has further notes. In r²SCAN the relaxation energy of v_O–v_Zr(0) is from a calculated point that the curves leave out, where the carrier has partly spread.", "HSE06": 3.13, "DD-r²SCAN": 3.28, "HISS": 3.76}, {"member": "v_O–H_i", "note": "Its own record has further notes.", "HSE06": 1.01, "DD-r²SCAN": 1.02, "HISS": 1.09, "r²SCAN": 0.88}, {"member": "C_O–v_O", "note": "Its own record has further notes.", "HSE06": 1.01, "DD-r²SCAN": 1.05, "HISS": 1.1, "r²SCAN": 0.94}, {"member": "F_O–v_O", "HSE06": 0.74, "DD-r²SCAN": 0.76, "HISS": 0.8, "r²SCAN": 0.63}, {"member": "Mg_Hf–v_O", "note": "It lies on site 2 of O's 4 kinds (2 Hf and 1 Zr at a mean 2.11 Å in the crystal).", "HSE06": 1.11, "DD-r²SCAN": 1.15, "HISS": 1.21, "r²SCAN": 1.02}, {"member": "Al_Hf–v_O", "HSE06": 0.89, "DD-r²SCAN": 0.91, "HISS": 0.97, "r²SCAN": 0.8}, {"member": "Al_Zr–v_O", "HSE06": 0.92, "DD-r²SCAN": 0.95, "HISS": 1.0, "r²SCAN": 0.83}, {"member": "Ga_Hf–v_O", "note": "It lies on site 2 of O's 4 kinds (2 Hf and 1 Zr at a mean 2.11 Å in the crystal). 0 is never the stable charge. Its own record has further notes.", "HSE06": 1.66, "DD-r²SCAN": 1.7, "HISS": 1.78, "r²SCAN": 1.54}, {"member": "Sr_Hf–v_O", "note": "It lies on site 2 of O's 4 kinds (2 Hf and 1 Zr at a mean 2.11 Å in the crystal).", "HSE06": 1.11, "DD-r²SCAN": 1.15, "HISS": 1.2, "r²SCAN": 1.04}, {"member": "Y_Zr–v_O", "note": "It lies on site 1 of O's 4 kinds (1 Hf and 2 Zr at a mean 2.11 Å in the crystal). Its own record has further notes.", "HSE06": 0.89, "DD-r²SCAN": 0.91, "HISS": 0.96, "r²SCAN": 0.8}, {"member": "La_Hf–v_O", "note": "It lies on site 2 of O's 4 kinds (2 Hf and 1 Zr at a mean 2.11 Å in the crystal).", "HSE06": 0.82, "DD-r²SCAN": 0.84, "HISS": 0.9, "r²SCAN": 0.72}, {"member": "La_Zr–v_O", "note": "It lies on site 1 of O's 4 kinds (1 Hf and 2 Zr at a mean 2.11 Å in the crystal).", "HSE06": 0.83, "DD-r²SCAN": 0.85, "HISS": 0.9, "r²SCAN": 0.74}]}, {"quantity": "the classical barrier to capturing an electron, in eV, where the level is in the gap and the curves give one under 2.5", "methods_and_checks": ["DFT, in supercells of 120 to 224 sites, with the screened hybrid HSE06, r²SCAN with 1/ε∞ of exact exchange (DD-r²SCAN), the middle-range hybrid HISS and plain r²SCAN. Each has its own band edges and its own curves, along the line between the two charges' minima. A small v is a vacancy. These missed their lab check: half of 16 in HSE06 were 0.12 to 2.3 eV where the measured activation energy is under 0.09, so a high one doesn't show that the real capture is slow."], "members": [{"member": "v_O", "note": "Its own record has further notes. HSE06's, DD-r²SCAN's and r²SCAN's rest on an extended curve.", "HSE06": 0.02, "DD-r²SCAN": 0.0, "HISS": 0.01, "r²SCAN": 0.07}, {"member": "v_Hf–v_O", "note": "It lies on site 2 of O's 4 kinds (2 Hf and 1 Zr at a mean 2.11 Å in the crystal). -1 is never the stable charge. Its own record has further notes. HSE06's, DD-r²SCAN's and HISS's rest on an extended curve.", "HSE06": 0.0, "DD-r²SCAN": 0.01, "HISS": 0.01}, {"member": "v_O–v_O", "note": "Its own record has further notes. DD-r²SCAN's, HISS's and r²SCAN's rest on an extended curve.", "HSE06": 0.0, "DD-r²SCAN": 0.04, "HISS": 0.0, "r²SCAN": 0.03}, {"member": "v_O–v_Zr", "note": "It lies on site 1 of O's 4 kinds (1 Hf and 2 Zr at a mean 2.11 Å in the crystal). -1 is never the stable charge. Its own record has further notes. HSE06's, HISS's and r²SCAN's rest on an extended curve.", "HSE06": 0.0, "HISS": 0.0, "r²SCAN": 0.01}, {"member": "v_O–H_i", "note": "Its own record has further notes. DD-r²SCAN's rests on an extended curve.", "HSE06": 0.0, "DD-r²SCAN": 0.01, "HISS": 0.0, "r²SCAN": 0.05}, {"member": "C_O–v_O", "note": "Its own record has further notes. HSE06's rests on an extended curve.", "HSE06": 0.01, "DD-r²SCAN": 0.09, "HISS": 0.03, "r²SCAN": 0.0}, {"member": "F_O–v_O", "note": "DD-r²SCAN's rests on an extended curve.", "HSE06": 0.01, "DD-r²SCAN": 0.0, "HISS": 0.0, "r²SCAN": 0.08}, {"member": "Mg_Hf–v_O", "note": "It lies on site 2 of O's 4 kinds (2 Hf and 1 Zr at a mean 2.11 Å in the crystal). HSE06's, DD-r²SCAN's and HISS's rest on an extended curve.", "HSE06": 0.0, "DD-r²SCAN": 0.05, "HISS": 0.01, "r²SCAN": 0.0}, {"member": "Al_Hf–v_O", "HSE06": 0.07, "r²SCAN": 0.01}, {"member": "Al_Zr–v_O", "HSE06": 0.04, "HISS": 0.07, "r²SCAN": 0.0}, {"member": "Ga_Hf–v_O", "note": "It lies on site 2 of O's 4 kinds (2 Hf and 1 Zr at a mean 2.11 Å in the crystal). 0 is never the stable charge. Its own record has further notes.", "r²SCAN": 0.07}, {"member": "Sr_Hf–v_O", "note": "It lies on site 2 of O's 4 kinds (2 Hf and 1 Zr at a mean 2.11 Å in the crystal). HSE06's rests on an extended curve.", "HSE06": 0.02, "HISS": 0.04, "r²SCAN": 0.0}, {"member": "Y_Zr–v_O", "note": "It lies on site 1 of O's 4 kinds (1 Hf and 2 Zr at a mean 2.11 Å in the crystal). Its own record has further notes.", "HSE06": 0.03, "HISS": 0.06, "r²SCAN": 0.0}, {"member": "La_Hf–v_O", "note": "It lies on site 2 of O's 4 kinds (2 Hf and 1 Zr at a mean 2.11 Å in the crystal).", "HSE06": 0.03, "HISS": 0.06, "r²SCAN": 0.0}, {"member": "La_Zr–v_O", "note": "It lies on site 1 of O's 4 kinds (1 Hf and 2 Zr at a mean 2.11 Å in the crystal).", "HSE06": 0.02, "DD-r²SCAN": 0.09, "HISS": 0.05, "r²SCAN": 0.0}]}, {"quantity": "the classical barrier to capturing a hole, in eV, where the level is in the gap and the curves give one under 2.5", "methods_and_checks": ["DFT, in supercells of 120 to 224 sites, with the screened hybrid HSE06, r²SCAN with 1/ε∞ of exact exchange (DD-r²SCAN), the middle-range hybrid HISS and plain r²SCAN. Each has its own band edges and its own curves, along the line between the two charges' minima. A small v is a vacancy. These missed their lab check: half of 16 in HSE06 were 0.12 to 2.3 eV where the measured activation energy is under 0.09, so a high one doesn't show that the real capture is slow."], "members": [{"member": "v_O", "note": "Its own record has further notes. HSE06's is over 2.5."}, {"member": "v_Hf–v_O", "note": "It lies on site 2 of O's 4 kinds (2 Hf and 1 Zr at a mean 2.11 Å in the crystal). -1 is never the stable charge. Its own record has further notes."}, {"member": "v_O–v_O", "note": "Its own record has further notes. HSE06's is over 2.5."}, {"member": "v_O–v_Zr", "note": "It lies on site 1 of O's 4 kinds (1 Hf and 2 Zr at a mean 2.11 Å in the crystal). -1 is never the stable charge. Its own record has further notes."}, {"member": "v_O–H_i", "note": "Its own record has further notes. HSE06's is over 2.5."}, {"member": "C_O–v_O", "note": "Its own record has further notes. HSE06's is over 2.5."}, {"member": "F_O–v_O", "note": "HSE06's is over 2.5."}, {"member": "Mg_Hf–v_O", "note": "It lies on site 2 of O's 4 kinds (2 Hf and 1 Zr at a mean 2.11 Å in the crystal). HSE06's is over 2.5."}, {"member": "Al_Hf–v_O", "note": "HSE06's is over 2.5."}, {"member": "Al_Zr–v_O", "note": "HSE06's is over 2.5."}, {"member": "Ga_Hf–v_O", "note": "It lies on site 2 of O's 4 kinds (2 Hf and 1 Zr at a mean 2.11 Å in the crystal). 0 is never the stable charge. Its own record has further notes."}, {"member": "Sr_Hf–v_O", "note": "It lies on site 2 of O's 4 kinds (2 Hf and 1 Zr at a mean 2.11 Å in the crystal). HSE06's is over 2.5."}, {"member": "Y_Zr–v_O", "note": "It lies on site 1 of O's 4 kinds (1 Hf and 2 Zr at a mean 2.11 Å in the crystal). Its own record has further notes. HSE06's is over 2.5."}, {"member": "La_Hf–v_O", "note": "It lies on site 2 of O's 4 kinds (2 Hf and 1 Zr at a mean 2.11 Å in the crystal). HSE06's is over 2.5."}, {"member": "La_Zr–v_O", "note": "It lies on site 1 of O's 4 kinds (1 Hf and 2 Zr at a mean 2.11 Å in the crystal). HSE06's is over 2.5."}]}]}